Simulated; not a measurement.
{"formula": "K2Nd(NO3)5·2H2O", "space_group": "Fdd2", "property": "Bader charges", "method": {"name": "r²SCAN, with Bader's analysis of the density", "program": "our DFT code", "known_error": "In our tests on ten compounds of lanthanides with 4f in the core, our DFT code's charge on the lanthanide was 0.03 to 0.08 e higher than VASP's, and no other element's differed by more."}, "notes": ["Sites are numbered by element in the order of the structure's list, and are given only where an element's atoms differ by 0.05 e or more.", "A Bader charge is not an oxidation state: in a salt it's usually smaller, and in an alloy it also counts how the atoms share the space.", "Our own script averages the atoms' charges, and gives any maximum of the density on a bond between two like atoms of a non-metal or metalloid to those atoms.", "The remaining notes are on the crystal's structure and ground state.", "Nd is calculated as trivalent, with its 4f electrons held in the core, so their moment and levels are left out. Its PAW file is pslibrary's, regenerated with an added f projector that was set by agreement with VASP.", "The gap in r²SCAN is usually too narrow, but the 4f levels that are left out, above all Pr's and Tb's, can really lie inside a wide gap, and make the real one narrower still."], "values": {"mean_charges_e": {"K": 0.91, "Nd": 2.33, "N": 0.89, "H": 0.63, "O": -0.65}, "charges_of_unlike_sites_e": {"O1": -0.55, "O2": -1.24, "O3": -0.6, "O4": -0.6, "O5": -0.61, "O6": -0.62, "O7": -0.55, "O8": -0.5, "O9": -0.58}, "mean_basin_volumes_Å3": {"K": 20.4, "Nd": 15.5, "N": 5.8, "H": 1.9, "O": 15.4}}, "structure": {"cell": {"a": 11.202, "b": 21.241, "c": 12.25}, "sites": [["K", "16b", 0.057, 0.1019, 0], ["Nd", "8a", 0, 0, 0.5156], ["N", "8a", 0, 0, 0.7678], ["N", "16b", 0.0106, 0.24, 0.3253], ["N", "16b", 0.0571, 0.0742, 0.3084], ["H", "16b", 0.0364, 0.3543, 0.9734], ["H", "16b", 0.0651, 0.141, 0.5558], ["O", "8a", 0, 0, 0.8685], ["O", "16b", 0.012, 0.3777, 0.0379], ["O", "16b", 0.0294, 0.2114, 0.7775], ["O", "16b", 0.0437, 0.4549, 0.2141], ["O", "16b", 0.0487, 0.4394, 0.8373], ["O", "16b", 0.0667, 0.2999, 0.8566], ["O", "16b", 0.0772, 0.1019, 0.2222], ["O", "16b", 0.1172, 0.232, 0.3407], ["O", "16b", 0.1101, 0.3085, 0.6219]], "relaxed_in": "r²SCAN", "starting_structure": "a calculated one from the Materials Project"}, "ground_state": {"method": "r²SCAN", "program": "our DFT code", "energy_above_hull_meV_per_atom": 0, "magnetic_order_without_4f_moments": "none"}, "notes_on_the_results": {"notes": ["The basins leave out 3% of the cell, where the density is under 0.001 electrons per bohr³."]}, "run_times": {"this_property": ["Our DFT code, r²SCAN single point with Bader charges (58 atoms, 63 k-points): 49 s on 16 vCPUs (AMD EPYC)."]}}